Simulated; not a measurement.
{"formula": "Sr3Y(BO3)3", "space_group": "R-3", "property": "quasiparticle band gap", "method": {"name": "G₀W₀ from r²SCAN, without phonons or spin–orbit coupling, but for the values that name the coupling", "program": "dft", "known_error": "In our tests on 11 crystals to which it gave over 7 eV, G₀W₀ from r²SCAN missed the measured band gap by 0.45 eV on average and by up to 0.9, and was too wide in all five oxides and too narrow in three of four fluorides."}, "notes": ["For the gap with spin–orbit coupling, each band edge is moved as the coupling moves it in r²SCAN.", "Excitons absorb light below this gap: by some tens of meV in a covalent semiconductor, by up to several tenths of an eV in an oxide, and by 1 to 4 eV where molecular ions or separate groups, such as NO₂⁻ or VO₄³⁻, hold them.", "The DFT code gives the quasiparticle levels, and our own scripts extrapolate them in plane waves and k-points and interpolate them onto a denser mesh of k-points.", "Coordinates of k are in the reciprocal axes of the conventional cell."], "caution": "Some of these results are doubtful; see the notes after them.", "structure": {"cell": {"a": 12.372, "c": 9.382}, "sites": [["Sr", "18f", 0.0418, 0.4647, 0.3132], ["Y", "3a", 0, 0, 0], ["Y", "3b", 0, 0, 0.5], ["B", "18f", 0.0561, 0.2013, 0.2378], ["O", "18f", 0.0068, 0.7408, 0.8072], ["O", "18f", 0.0465, 0.8797, 0.1443], ["O", "18f", 0.0584, 0.1763, 0.3816]], "relaxed_in": "r²SCAN", "starting_structure": "a calculated one from the Materials Project"}, "values": {"band_gap_eV": 7.57, "gap_type": "indirect, but nearly direct", "valence_top_at": "near k = (0.63, −0.48, 0.22)", "conduction_bottom_at": "Γ", "least_direct_gap_eV": 7.6, "least_direct_gap_at": "Γ", "numerical_error_eV": 0.09, "quasiparticle_weight_at_valence_top": 0.79, "quasiparticle_weight_at_conduction_bottom": 0.86, "gap_between_the_same_states_in_r²SCAN_eV": 5.35, "gap_between_the_same_states_with_bare_exchange_eV": 15.2, "band_gap_with_spin_orbit_eV": 7.58, "valence_top_with_spin_orbit_at": "zone-boundary point k = (0, 1, 0.5)", "least_direct_gap_with_spin_orbit_eV": 7.59}, "ground_state": {"method": "r²SCAN", "program": "dft", "energy_above_hull_meV_per_atom": 7, "band_gap_eV": 5.35, "magnetic_order": "none"}, "notes_on_the_results": {"notes": ["Those differ slightly, which adds to the error of any difference between the runs, and can by itself fail a check.", "Other k-points, in another valley or along a flat band, lie so near an edge in energy that whether the gap is direct is too close to tell. Taken at face value, the valence band is 0.02 eV lower at the zone-boundary point k = (0, 1, 0.5) than at a point near k = (0.63, −0.48, 0.22).", "On 16 k-points, with the screening and the empty bands cut off at 100 eV, G₀W₀'s gap is an unconverged 6.98 eV. Extrapolating the mesh, from 8 and 16 points, changes that by −0.01 eV. Extrapolating the basis, by runs with harder PAW files and cutoffs of up to 260 eV on a coarser mesh, and by a remainder that is fitted to higher cutoffs in small cells, changes it by +0.60 eV. The numerical error is about ±0.09 eV, mostly from the basis.", "Leaving out phonons usually makes so wide a gap wider than the real one, but G₀W₀ itself can fall short here, and the two errors then partly cancel: against measured gaps with the phonons' narrowing removed, G₀W₀ from r²SCAN was 0.3 eV too narrow in MgO and 0.9 in LiF.", "Spin–orbit coupling changes r²SCAN's gap by under 0.02 eV."]}, "run_times": {"this_property": ["G₀W₀@r²SCAN quasiparticle energies with their ground state, 2 runs (32 atoms, 1,045 bands, 100 eV screening cutoff): 17 s (2×2×2 k-mesh) and 39 s (16 k-points) on 16 vCPUs (AMD EPYC).", "G₀W₀@r²SCAN quasiparticle energies with their ground state (32 atoms, 1 k-point, 1,045 bands, 100 eV screening cutoff): 15 s on 4 vCPUs (AMD EPYC).", "G₀W₀@r²SCAN quasiparticle energies with their ground state (32 atoms, 1 k-point, 1,117 bands, 105 eV screening cutoff): 5.1 min on 4 vCPUs (AMD EPYC).", "G₀W₀@r²SCAN quasiparticle energies with their ground state, 2 runs (32 atoms, 1 k-point): 2.0 min (2,099 bands, 165 eV screening cutoff) and 19 min (4,051 bands, 260 eV screening cutoff) on 16 vCPUs (AMD EPYC).", "r²SCAN single point with band energies, 2 runs (32 atoms, 3×3×3 k-mesh, bands at 2 k-points): 9 to 14 s each on 4 vCPUs (AMD EPYC).", "r²SCAN+SOC single point with band energies (32 atoms, 3×3×3 k-mesh, with a search for the band edges over many further k-points): 27 s on 16 vCPUs (AMD EPYC).", "Together these used 6.4 vCPU-hours."]}}